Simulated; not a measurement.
{"property": "core-level binding energies and their shifts (XPS)", "surface": "bare MgO(100)", "species": "CF2 (difluorocarbene), adsorbed whole. Its C is bonded to 1 Mg and 1 O of the surface; 2 of its F are each bonded to 1 Mg of the surface.", "structure_from": "r²SCAN+rVV10 in our DFT code relaxed it, after a search with a learned potential. It's the lowest structure found in which the adsorbate stays whole, but the search also met a lower product of a reaction. In that functional it lies at -1.75 eV from the clean slab and the free adsorbate.", "series": ["Core levels after adsorption of CF2 on bare oxides, changing the oxide"], "slab": "The slab was cut from the bulk crystal, with 3 planes, of which the lowest is held. Its back is bare and relaxed. Here its cell has 48 Mg, 48 O, C and 2 F in all, on 1.41 nm², which makes 0.71 of the added species per nm².", "definition": "A binding energy is the energy that takes one electron out of that atom's core shell, with the other electrons relaxed and the nuclei held, as in the main line of an X-ray photoelectron spectrum (XPS). It counts from the clean face's vacuum level, with the substrate's own lines held where they are on the clean face, as spectra are aligned in practice. A measured spectrum counts from the sample's Fermi level, and so lies several eV lower, so it's the distances between the lines here, the substrate's included, that compare with one. A shift is this line less the other, so that a positive one is a higher binding energy. Its initial-state part is the change in the depth of the shell's Kohn–Sham level without a hole, and its final-state part is the rest, which is negative where the hole is better screened. Satellites, multiplets and vibrations are left out.", "method": "Plane-wave PAW DFT in VASP 6.6.1, in r²SCAN, HSE06 and PBEsol, all on that one structure, with a cutoff of 450 eV, real-space projectors, Gaussian smearing of 0.05 eV, the Γ point, and the Coulomb kernel cut off across the vacuum. The PAW files are Mg_GW, O, C and F. Each energy is the difference of two self-consistent total energies, with and without the hole (ΔSCF). The hole is spherical and has no spin, and the rest of the core is frozen. The runs have no spin. The electron leaves the slab. Our own classical correction turns the thin slab, with a hole in every cell, into a thick solid with one hole. It treats the hole as a charge in a layered dielectric (after Komsa and Pasquarello, Phys. Rev. Lett. 110, 095505, 2013), whose permittivity is the slab's own answer to a field in r²SCAN. With a hole the bands' fillings are held, with few or no empty bands, so VASP's warnings of too few bands and of their order are expected. The energy is minimised until a step gains under 3 meV, or for at most 16 steps (twice, if those still gain over 30), in PBEsol from the ground state's orbitals, and then in each other functional from the last one's. That aims at the state which grows out of the ground state, though where the hole pulls an empty level down, electrons can drift into it. Charges are Bader's, from critic2, and count the hole's own. They're only a rough guide to a shift, since a hole makes its atom's basin swell, and the border between two atoms of one element moves easily. So a species' gain of Bader electrons overstates what the hole draws from the slab, most of all where its atom is bonded to the surface. A bond here is a distance within about 0.4 Å of the sum of two covalent radii.", "scale": "The calculation gives only differences, so each functional is made to match one measured line of each element, which no shift depends on: F 1s at 694.31 eV in HF gas (as given by Beach, 1985); C 1s at 290.84 eV in CH4 gas (as given by Wang and Chong, 2025); Mg 2p3/2 at 49.5 eV from the Fermi level in magnesium (as given by the X-Ray Data Booklet), with HSE06 made to match r²SCAN on MgCp2 gas instead; O 1s at 539.9 eV in H2O gas (as given by Ozaki et al., 2016). ", "known_errors": "Our lab check was on OH, water and small molecules on oxides, half of them on TiO₂. r²SCAN missed 14 measured shifts between two lines of one element in one sample by 0.30 eV on average, or 11% of their mean size (HSE06 by 0.31 eV and PBEsol by 0.29 eV), and by 1.1 at most, and had the right sign in 14 of the 14 of 0.2 eV or more. It missed 4 distances between lines of unlike elements by 0.34 eV on average, or 0.16% (HSE06 by 0.26 eV and PBEsol by 0.53 eV), and by 0.5 at most. That met our own marks. It had no case like this one, with such a species on this sort of substrate, so these values' errors may be larger. The scale of Mg is set in a metallic crystal, and carries over to other materials less well. On such scales r²SCAN's binding energies of gases were off from measurements by -0.1 to +0.1 eV for Sn, -1.2 to -0.3 eV for Ti, -1.1 to -0.3 eV for Cr, +0.3 to +0.4 eV for Fe and +0.2 to +0.9 eV for Co (at most 0.3%), and no other element was tested. A distance between such a line and another element's has that error too, and shifts between like compounds should be surer. On the molecules by which we chose the PAW files, r²SCAN's shifts differed on average from those of all-electron PySCF, whose whole core relaxes, by 0.03 eV for F (3%; 8 molecules; 0.01 eV in the final-state part alone), 0.05 eV for C (1%; 10 molecules; 0.03 eV in the final-state part alone), 0.29 eV for Mg (12%; 4 molecules; 0.07 eV in the final-state part alone) and 0.03 eV for O (2%; 8 molecules; 0.05 eV in the final-state part alone). In tests on a few insulators and semiconductors, a line moved by 0.03 eV on average and 0.16 at most with the holes twice as far apart, at the same coverage (21 holes, in PBEsol); by 0.03 eV on average and 0.10 at most with a thicker slab (9 holes, in PBEsol); by 0.01 eV on average and 0.08 at most with a finer k-mesh (15 holes, in PBEsol); by 0.03 eV on average and 0.13 at most with a cutoff of 600 eV and exact projectors (9 holes, in r²SCAN). Between our thin slabs of one compound, the distance of the substrate's own lines from each other varies by up to about 0.4 eV (0.7 in SrTiO₃). No shift of a surface species from a free molecule was checked against measurements, and such a one also has the error of the face's vacuum level. The lines are for this coverage, and include the field of the species in the other cells. In three PBEsol tests outside metals, a quarter of the coverage moved a line by 0.14 to 0.37 eV, or 14 to 27% of the species' change to the vacuum level. A line also depends on its structure: bonds 0.02 Å shorter moved one molecule's Hf 4f by 0.22 eV.", "substrate": {"about": "Its own lines are of a hole on one atom near the clean slab's middle, which is only 2 Å under its outermost atoms, moved by their initial-state shifts to the mean of that element's atoms there.", "binding_energy_eV": {"Mg 2p3/2": {"r²SCAN": 53.14, "HSE06": 53.14, "PBEsol": 53.01}, "O 1s": {"r²SCAN": 533.87, "HSE06": 533.69, "PBEsol": 534.04}}, "electronic_permittivity_in_the_slab's_middle_in_r²SCAN": 3.1, "change_of_the_vacuum_level_from_the_clean_face's_in_r²SCAN_eV": 0.54}, "lines": [{"line": "F 1s", "atom": "F1", "which_is": "F in CF2, bonded to C, and to Mg of the surface", "atoms_like_it_with_itself": 2, "bond_lengths_ang": {"C": [1.45], "surface Mg": [2.22]}, "height_over_the_clean_face's_outermost_heavy_atom_ang": 2.0, "binding_energy_eV": {"r²SCAN": 690.57, "HSE06": 690.48, "PBEsol": 690.64}, "shifts": [{"from": "free CF2's F bonded to C", "eV": {"r²SCAN": -4.92, "HSE06": -4.99, "PBEsol": -4.89}, "initial-state_part_in_r²SCAN_eV": -2.9, "final-state_part_in_r²SCAN_eV": -2.02}], "in_r²SCAN": {"bader_charge_without_and_with_the_hole_e": [-0.7, 0.02], "species'_gain_of_bader_electrons_with_the_hole": 0.24, "correction_for_the_hole's_images_already_included_eV": 2.07}}, {"line": "C 1s", "atom": "C2", "which_is": "C in CF2, bonded to 2 F, and to O and Mg of the surface", "atoms_like_it_with_itself": 1, "bond_lengths_ang": {"F": [1.45, 1.45], "surface O": [1.4], "surface Mg": [2.14]}, "height_over_the_clean_face's_outermost_heavy_atom_ang": 1.3, "binding_energy_eV": {"r²SCAN": 293.03, "HSE06": 293.24, "PBEsol": 293.05}, "shifts": [{"from": "free CF2's C bonded to 2 F", "eV": {"r²SCAN": -5.17, "HSE06": -5.32, "PBEsol": -5.06}, "initial-state_part_in_r²SCAN_eV": -2.48, "final-state_part_in_r²SCAN_eV": -2.69}], "in_r²SCAN": {"bader_charge_without_and_with_the_hole_e": [1.09, 0.58], "species'_gain_of_bader_electrons_with_the_hole": 0.78, "correction_for_the_hole's_images_already_included_eV": 2.01}}, {"line": "Mg 2p3/2", "atom": "Mg3", "which_is": "surface Mg bonded to 5 O, and to F of the species", "atoms_like_it_with_itself": 2, "bond_lengths_ang": {"O": [2.01, 2.11, 2.13, 2.13, 2.21], "species F": [2.23]}, "height_over_the_clean_face's_outermost_heavy_atom_ang": 0.0, "binding_energy_eV": {"r²SCAN": 54.2, "HSE06": 54.26, "PBEsol": 54.06}, "shifts": [{"from": "the substrate's own line", "eV": {"r²SCAN": 1.06, "HSE06": 1.11, "PBEsol": 1.05}, "initial-state_part_in_r²SCAN_eV": 0.74, "final-state_part_in_r²SCAN_eV": 0.32}], "in_r²SCAN": {"bader_charge_without_and_with_the_hole_e": [1.69, 2.29], "correction_for_the_hole's_images_already_included_eV": 1.88}}, {"line": "O 1s", "atom": "O4", "which_is": "surface O bonded to 5 Mg, and to C of the species", "atoms_like_it_with_itself": 1, "bond_lengths_ang": {"Mg": [2.09, 2.21, 2.22, 2.22, 2.42], "species C": [1.4]}, "height_over_the_clean_face's_outermost_heavy_atom_ang": 0.1, "binding_energy_eV": {"r²SCAN": 536.33, "HSE06": 536.22, "PBEsol": 536.45}, "shifts": [{"from": "the substrate's own line", "eV": {"r²SCAN": 2.46, "HSE06": 2.52, "PBEsol": 2.41}, "initial-state_part_in_r²SCAN_eV": 2.1, "final-state_part_in_r²SCAN_eV": 0.36}], "in_r²SCAN": {"bader_charge_without_and_with_the_hole_e": [-1.45, -0.84], "correction_for_the_hole's_images_already_included_eV": 1.94}}, {"line": "Mg 2p3/2", "atom": "Mg5", "which_is": "surface Mg bonded to 5 O, and to C of the species", "atoms_like_it_with_itself": 1, "bond_lengths_ang": {"O": [1.97, 2.13, 2.13, 2.16, 2.42], "species C": [2.14]}, "height_over_the_clean_face's_outermost_heavy_atom_ang": 0.1, "binding_energy_eV": {"r²SCAN": 53.48, "HSE06": 53.53, "PBEsol": 53.35}, "shifts": [{"from": "the substrate's own line", "eV": {"r²SCAN": 0.34, "HSE06": 0.38, "PBEsol": 0.34}, "initial-state_part_in_r²SCAN_eV": 0.16, "final-state_part_in_r²SCAN_eV": 0.18}], "in_r²SCAN": {"bader_charge_without_and_with_the_hole_e": [1.66, 2.23], "correction_for_the_hole's_images_already_included_eV": 1.89}}], "agreement_of_the_functionals": {"shifts_whose_sign_they_agree_on": 5, "shifts_whose_sign_they_disagree_on": 0, "their_mean_span": "0.11 eV, or 4% of the shifts' mean size"}, "clean_face's_top_atoms'_binding_energies_in_r²SCAN_eV": ["O bonded to 5 Mg, 0.0 Å deep: 533.71", "Mg bonded to 5 O, 0.0 Å deep: 53.87"], "structure": {"about": "In Å, with z along the outward normal. The atoms with lines are numbered, and the rest of the species and the slab's nearest atoms follow.", "cell_ang": [[11.866, 0.0, 0.0], [0.0, 11.866, 0.0], [0.0, 0.0, 17.0]], "atoms": ["F1 0.00 0.00 0.00", "C2 0.36 1.23 -0.68", "Mg3 2.31 2.41 -1.94", "O4 0.83 0.76 -1.91", "Mg5 -0.89 2.47 -1.91", "F 1.59 1.59 0.00", "O -2.28 3.87 -1.99", "O 3.72 3.84 -1.98", "Mg 2.31 -0.72 -2.01", "O 3.72 0.84 -2.00", "O 2.21 2.33 -4.07", "O 0.74 3.85 -2.01", "O -2.26 0.85 -2.01", "O -0.75 2.33 -4.06", "Mg 0.72 0.87 -4.13", "Mg -0.82 -0.72 -1.94", "Mg -3.74 2.34 -2.03", "Mg -0.75 5.33 -2.03", "Mg 5.20 2.34 -2.03", "O 0.75 -2.13 -2.00", "Mg -2.24 3.83 -4.11", "Mg 2.21 5.32 -2.03", "O 2.21 -0.62 -4.08", "Mg 3.70 3.83 -4.10", "Mg 3.70 0.86 -4.09", "O -0.74 -0.62 -4.07", "Mg 0.73 3.82 -4.08", "Mg -2.23 0.86 -4.08", "O -0.76 5.31 -4.11", "O -3.72 2.35 -4.11"]}, "run_times": ["the ground state of a slab in VASP, in PBEsol and then r²SCAN and then HSE06, with its answer to a field (99 atoms): 496 s on 16 vCPUs (Intel Xeon).", "a core hole of a slab in VASP, in PBEsol and then r²SCAN and then HSE06, 5 runs (99 atoms): 251 to 416 s each on 16 vCPUs (AMD EPYC, Intel Xeon)."]}